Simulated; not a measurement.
{"formula": "CuScF5", "space_group": "C2/c", "property": "lattice thermal conductivity", "of": {"temperature_K": 600}, "method": {"name": "the phonons' Boltzmann equation with three-phonon, four-phonon and isotope scattering but none by spins, and wave-like tunnelling between branches, on forces from r²SCAN", "program": "The DFT code, phono3py 4.13 and FourPhonon 1.3, with our own scripts for the force constants", "known_error": "In our tests near 300 K, some in PBEsol, crystals that were too anharmonic for this method or had imaginary modes came out at 0.3 to 4 times the measured value."}, "notes": ["The crystal is taken as perfectly ordered, and any mixing of its elements on one kind of site, as in a solid solution, would usually lower the conductivity, and greatly if their masses differ widely.", "The forces are those of the antiferromagnetic state that was calculated, at 0 K. Heat that the spins carry is left out, and so is their scattering of phonons. That scattering would lower the lattice's part, above all where the spins are disordered. In our test at 300 K, MnF₂, MnO and MnTe, and NiO and Fe₂O₃ with a U, came out at 0.7 to 1.4 times their measured conductivities, but Cr₂O₃ at 3.4 times.", "An element's sites are numbered in the order in which the structure lists them.", "Wavevectors q are in the reciprocal axes of the conventional cell.", "The remaining notes are on the crystal's structure and ground state.", "r²SCAN can choose the wrong magnetic order, or give one to a crystal that really has none."], "caution": "Some of these results are doubtful; see the notes after them.", "values": {"conductivity_W_per_m_K": null}, "structure": {"cell": {"a": 8.229, "b": 6.948, "c": 6.753, "beta": 111.52}, "sites": [["Cu", "4a", 0, 0, 0], ["Sc", "4e", 0, 0.445, 0.25], ["F", "4e", 0, 0.1321, 0.25], ["F", "8f", 0.015, 0.3335, 0.9582], ["F", "8f", 0.2394, 0.0494, 0.6353]], "relaxed_in": "r²SCAN", "starting_structure": "a calculated one from the Alexandria database"}, "ground_state": {"method": "r²SCAN", "program": "dft", "energy_above_hull_meV_per_atom": 33, "magnetic_order": "antiferromagnetic"}, "notes_on_the_results": {"notes": ["The conductivity isn't settled, since at 600 K the calculated widths of its phonons are on average 9.9% of their frequencies, and we trust this perturbation theory only up to 8%. The fitted force constants give no imaginary phonon.", "The solution itself came to 2.34 W/(m K), as a mean over directions. That and the figures below may be far off, and count as no values. In our tests, crystals that were too anharmonic mostly came out at 0.4 to 0.9 times their measured conductivities, but CuI at 4 times. The force constants were fitted to the forces in 100 randomly displaced supercells, with Born charges found by perturbation theory with PBEsol+U, on the crystal as relaxed in that, with a U of 7 eV on Cu.", "By direction, the solution came to 2.95 W/(m K) along a, 1.30 along b and 2.53 along c, and its principal values are 1.30, 2.47 and 3.23. The lowest lies along b.", "The heat capacity is 3.08 MJ/(m³ K). In displacements as large as classical thermal motion's, the cubic forces are 27% of the harmonic ones. The strongest bonds set that figure, which says little of a loosely held atom. Over all the modes, most of which carry little heat, the phonons' widths are on average 9.9% of their frequencies. Four-phonon collisions make 30% of the scattering of those that carry the heat.", "Half of the heat is carried by phonons below 93 cm⁻¹, and nine tenths below 390, in a spectrum that reaches 700. Half is carried by free paths of over 1.3 nm, in modes that hold 4.2% of the heat capacity. Half is carried by phonons that are faster than 2.8 km/s, and half by those that live longer than 0.57 ps. These medians follow whichever modes still carry the heat, so more scattering can raise them. Those figures are of the mean over directions. In the worst one, half of the heat is carried by modes that hold 0.74% of the heat capacity, and the carriers' velocities have a median component that way of 1.9 km/s, and their lifetimes a median of 1.1 ps. In the best, those are 2.1%, 2.8 km/s and 0.53 ps.", "By frequency, in steps of 100 cm⁻¹ from zero, the shares of the heat are 52, 18, 11, 9, 4 and 4%, with 2% above 600. By branch, counted from the lowest at each wavevector, the first 6 carry 18, 20, 5, 6, 5 and 2%, and the other 36 together 44%.", "These are the 8 modes with the largest shares of the heat on this mesh of 490 wavevectors, each with its number of equivalent wavevectors, its frequency, speed and lifetime, and their joint share: branch 2 at q = (0, 1/7, 1/7), ×4, 36 cm⁻¹, 6.2 km/s, 4.0 ps, 3.3%; branch 2 at q = (0, 0, 1/7), ×2, 32 cm⁻¹, 6.4 km/s, 5.5 ps, 2.9%; branch 2 at q = (0, 2/7, 1/7), ×4, 45 cm⁻¹, 5.3 km/s, 3.7 ps, 1.9%; branch 1 at q = (1/5, 1/7, 0), ×4, 31 cm⁻¹, 3.5 km/s, 5.5 ps, 1.5%; branch 1 at q = (0, 0, 1/7), ×2, 24 cm⁻¹, 3.3 km/s, 11 ps, 1.5%; branch 2 at q = (1/5, 1/7, −1/7), ×4, 48 cm⁻¹, 6.0 km/s, 1.8 ps, 1.5%; branch 4 at q = (0, 0, 1/7), ×2, 50 cm⁻¹, 6.1 km/s, 3.0 ps, 1.5%; branch 1 at q = (0, 1/7, 0), ×2, 15 cm⁻¹, 2.2 km/s, 26 ps, 1.5%. The modes nearest Γ also stand for the longer waves that the mesh misses, so their shares, and those of the lowest frequencies, depend on the mesh. The four-phonon rates are sampled at random, so the lifetime and share of a mode that is scattered mostly that way can be far off.", "It would be 29% higher without four-phonon scattering, the same with one isotope of each element, and 1% lower by relaxation times, which treat every collision as resisting the flow. Tunnelling between modes gives 44% of it, or 1.0 W/(m K), which is left out of the shares of the heat above. Our own correction for the longest sound waves, which phono3py's mesh samples poorly, gives 5% of the conductivity. In grains of 100 nm, whose walls scatter every phonon, it is 2.24 W/(m K), or 96% as much. That includes 1.0 W/(m K) of tunnelling, which was calculated again with the walls' scattering added to the modes' widths. Of the heat in those grains, tunnelling aside, half is carried below 102 cm⁻¹ and nine tenths below 401, and the lowest three branches carry 40%. With tunnelling, the conductivity within such a grain is 2.83 W/(m K) along a, 1.24 along b and 2.46 along c. Tunnelling isn't calculated again for the mean values without four-phonon scattering and with one isotope of each element, but is held at 1.0 W/(m K).", "By the fitted force constants, the lowest optical mode at Γ is 45 cm⁻¹, with 99% of its kinetic energy on F (54% on F3 and 42% on F2); and the lowest mode of the waves that double the cell, at q = (1/2, 1/2, 0), is 41 cm⁻¹, with 100% of its kinetic energy on F (54% on F3 and 25% on F1). A mode can be low because its atoms are heavy, so these shares needn't show which atom is held most loosely.", "At 600 K its phonons are strongly damped. Heat then also shifts their frequencies, which is left out, and can change the value by a third or more.", "A separate calculation of its harmonic spectrum, by frozen waves, found no imaginary mode at its own wavevectors.", "The remaining notes are on the crystal's structure and ground state.", "Without a U, the gap in r²SCAN of a compound with moments on an open d shell can be several times too narrow."]}, "run_times": {"this_property": ["Drawing of randomly displaced supercells: 1 s on 4 vCPUs (AMD EPYC).", "r²SCAN single point, 104 runs (spin-polarised): from 11 s (42 atoms, 12 k-points) to 67 s (70 atoms, 12 k-points) on 16 vCPUs, summing to 40 min.", "PBEsol+U single point, 4 runs (14 atoms, spin-polarised): from 7 s (32 k-points, light settings) to 13 s (60 k-points) on 4 vCPUs, summing to 39 s.", "PBEsol+U single point (14 atoms, 243 k-points, spin-polarised): 19 s on 16 vCPUs (AMD EPYC).", "PBEsol+U search for the lowest filling of the orbitals, 2 runs (14 atoms, 18 k-points, spin-polarised, light settings): 8 to 17 s each on 4 vCPUs.", "PBEsol+U relaxation (14 atoms, 60 k-points, spin-polarised, 6 steps): 13 s on 16 vCPUs (AMD EPYC).", "PBEsol+U single point with band energies, 2 runs (14 atoms, 243 k-points, spin-polarised): 21 s (bands at 209 k-points) and 23 s (bands at 87 k-points) on 16 vCPUs (AMD EPYC).", "PBEsol+U DFPT permittivity and Born charges with their ground state (14 atoms, 60 k-points, further k-points of its own for the field's response, spin-polarised): 34 s on 16 vCPUs (AMD EPYC).", "phono3py and FourPhonon, phonon Boltzmann transport with three-phonon scattering and randomly sampled four-phonon processes, after a fit of force constants to given forces (14 atoms, 490 three-phonon q-points): 5.4 min on 16 vCPUs (AMD EPYC).", "Together these used 13 vCPU-hours."]}}